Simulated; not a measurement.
{"material": "amorphous Al₃₈Ca₃₄Si₂₈ oxide", "family": "silicate glasses and oxynitrides", "design": {"base": "Al", "second": "Si", "second_percent": 28, "third": "Ca", "third_percent": 34, "fourth": null, "fourth_percent": 0, "nitrogen": 0}, "nominal_atomic_percent": {"Al": 15.38, "Ca": 13.77, "O": 59.51, "Si": 11.34}, "method": "One cell of this glass, which learned potentials quenched from the melt and DFT then relaxed. One cell's values scatter about the glass's. Springs kept the hot anions from pairing. So fast a quench leaves more disorder than a real glass has, and the composition may really crystallise or unmix. VASP then calculated the cells in r²SCAN+rVV10 at one k-point, without spin. A cell counts as relaxed if no force is over 0.15 eV/Å. A learned potential proposes how the ions follow a strain or a field, and directions in which it slides are pinned. That can leave one cell's modulus a fifth too high. The moduli are Voigt's averages, an upper bound. Neighbours are counted within 1.32 times the cation's usual distance to its three nearest anions, and their means are over the cations. The mean bond length averages each kind of bond's median. The formation energy is from the elements' crystals and molecules, whose runs had their own cutoff and k-meshes, with no correction. The electrons' responses are plain r²SCAN's. The spectrum is of independent electrons on a finer mesh, with the empty bands raised by HSE06's shift. Tauc's line is fitted where α is 30,000 to 200,000 per cm, and no gap is given where it ends well below the cells' lowest transitions. The index is at 633 nm, from ε∞ in a finite field, with that spectrum's dispersion.", "check_against_measurements": {"summary": "Against measurements on dense films and bulk glasses of oxides and oxynitrides, this method's mean error, and its root-mean-square error in a change, were: density 1% low and 5% (45 cases); Young's modulus 18% low and 21% (29 cases); index 1% high and 3% (34 cases); dielectric constant κ 3% low and 37% (76 cases); Tauc gap 13% low and 23% (31 cases, and 1 with no value). Over amorphous materials of all sorts, they were 1% high and 2% for 50 bond lengths, and 1% high and 13% for 53 coordination numbers. No formation energy or thermal conductivity was compared.", "properties": {"density": {"bar": "met", "least_change_taken_as_resolved": "12%"}, "Young's modulus": {"bar": "missed, with an error in a change of 21% (23% among films), against a bar of 11% and 64% for predicting no change", "least_change_taken_as_resolved": "26%"}, "refractive index": {"bar": "missed, with an error in a change of 4.1% among films, against a bar of 3.5% and 19% for predicting no change", "least_change_taken_as_resolved": "7%"}, "dielectric constant κ": {"bar": "missed, with an error in a change of 37% (45% among films), against a bar of 15% and 90% for predicting no change", "least_change_taken_as_resolved": "45%"}, "Tauc gap": {"bar": "missed, with an error in a change of 23%, against a bar of 9% and 39% for predicting no change", "least_change_taken_as_resolved": "26%"}, "mean bond length": {"bar": "missed, with an error in a change of 2.7% among films, against a bar of 2% and 22% for predicting no change", "least_change_taken_as_resolved": "4%"}, "mean coordination number": {"bar": "missed, with an error in a change of 13% (15% among films), against a bar of 10% and 69% for predicting no change", "least_change_taken_as_resolved": "17%"}}}, "atoms_in_the_cell": {"Al": 16, "Ca": 14, "O": 60, "Si": 11}, "density_g_per_cm3": 2.848, "youngs_modulus_gpa": 73.979, "mean_coordination": 4.756, "mean_bond_length_angstrom": 2.009, "formation_energy_ev_per_atom": -3.208, "static_dielectric_constant": 9.076, "refractive_index": 1.644, "tauc_gap_ev": 5.865, "bulk_modulus_gpa": 63.475, "shear_modulus_gpa": 28.328, "electronic_dielectric_constant": 2.659, "hse06_gap_between_levels_at_gamma_ev": 5.253, "failures": [], "structure_from_the_learned_potential": {"cubic_cell_side_angstrom": 10.978, "positions_angstrom": {"Al": [[3.496, 0.875, 0.327], [2.156, 7.229, 9.037], [5.621, 5.228, 2.866], [2.222, 5.437, 0.783], [9.228, 10.111, 2.972], [2.161, 3.479, 8.337], [9.081, 9.008, 0.004], [0.483, 8.862, 7.184], [0.782, 8.368, 1.85], [6.621, 6.395, 6.133], [5.001, 0.247, 4.652], [2.653, 1.88, 5.864], [0.02, 6.585, 0.073], [4.742, 5.46, 8.292], [8.379, 5.162, 4.312], [9.456, 7.807, 4.528]], "Ca": [[4.907, 3.309, 10.488], [2.383, 10.925, 8.702], [1.465, 9.782, 4.636], [5.385, 3.518, 5.378], [5.791, 0.716, 7.709], [2.1, 2.068, 3.0], [10.905, 1.448, 6.745], [9.555, 4.055, 9.698], [10.688, 4.809, 2.55], [10.305, 5.952, 6.836], [7.51, 9.222, 6.221], [7.066, 8.04, 2.311], [4.207, 8.656, 6.985], [8.554, 1.095, 0.718]], "O": [[3.765, 4.039, 8.635], [5.5, 3.513, 2.945], [1.574, 3.827, 1.193], [10.714, 9.129, 3.057], [2.07, 9.567, 6.87], [1.741, 1.289, 0.528], [1.526, 6.073, 10.235], [6.758, 7.456, 7.746], [2.56, 8.751, 9.884], [9.217, 1.987, 5.325], [8.031, 10.938, 7.653], [3.943, 1.452, 9.732], [9.045, 8.592, 8.128], [9.269, 6.439, 3.408], [6.655, 5.473, 4.283], [10.692, 8.364, 5.679], [1.443, 0.983, 5.019], [5.769, 5.453, 9.806], [4.06, 10.232, 0.442], [9.168, 0.882, 2.962], [9.381, 2.776, 7.799], [2.268, 9.179, 2.104], [8.286, 6.986, 5.682], [6.215, 6.071, 1.43], [3.606, 10.63, 3.719], [3.679, 6.84, 8.317], [5.604, 10.223, 5.937], [6.578, 2.124, 0.912], [10.737, 10.422, 7.866], [8.609, 4.448, 5.929], [5.713, 5.113, 6.899], [2.067, 1.903, 7.507], [4.677, 9.817, 8.865], [2.936, 6.032, 5.709], [9.921, 5.361, 0.419], [8.331, 9.15, 4.108], [0.68, 7.443, 8.144], [8.685, 3.655, 3.339], [1.049, 3.226, 9.661], [8.448, 9.725, 1.452], [0.527, 5.275, 4.796], [10.686, 8.306, 0.352], [3.924, 5.377, 0.578], [5.238, 7.329, 5.424], [4.104, 1.878, 1.63], [0.05, 2.667, 3.336], [3.107, 8.181, 4.249], [4.332, 1.503, 5.733], [7.945, 7.87, 10.308], [6.904, 2.462, 6.675], [1.317, 4.517, 7.15], [1.129, 6.601, 1.663], [10.268, 2.45, 0.353], [4.096, 5.845, 3.397], [5.991, 1.017, 3.413], [5.08, 8.669, 2.583], [8.895, 5.985, 8.628], [9.208, 10.486, 10.03], [2.659, 3.494, 5.078], [4.938, 7.819, 10.8]], "Si": [[4.132, 9.133, 10.244], [0.876, 2.649, 0.188], [8.06, 7.347, 8.75], [1.821, 4.829, 5.605], [8.42, 2.932, 6.511], [5.238, 6.268, 0.126], [3.895, 6.807, 4.652], [9.201, 10.21, 8.437], [3.652, 9.174, 2.959], [5.643, 2.059, 2.231], [9.533, 2.306, 3.724]]}}, "structure_relaxed_by_dft": {"cubic_cell_side_angstrom": 10.966, "positions_angstrom": {"Al": [[3.47, 0.871, 0.347], [2.163, 7.218, 9.024], [5.617, 5.22, 2.854], [2.229, 5.431, 0.792], [9.228, 10.109, 2.978], [2.155, 3.47, 8.336], [9.056, 8.984, 0.014], [0.492, 8.849, 7.184], [0.785, 8.363, 1.835], [6.617, 6.383, 6.121], [4.995, 0.248, 4.631], [2.645, 1.876, 5.851], [0.033, 6.577, 0.049], [4.744, 5.448, 8.278], [8.374, 5.172, 4.309], [9.465, 7.799, 4.532]], "Ca": [[4.878, 3.297, 10.48], [2.378, 10.918, 8.698], [1.467, 9.776, 4.642], [5.371, 3.518, 5.364], [5.784, 0.722, 7.683], [2.092, 2.061, 3.002], [10.892, 1.46, 6.765], [9.492, 4.041, 9.708], [10.673, 4.816, 2.542], [10.292, 5.942, 6.842], [7.485, 9.209, 6.209], [7.089, 7.997, 2.377], [4.215, 8.644, 6.985], [8.53, 1.078, 0.723]], "O": [[3.761, 4.031, 8.617], [5.509, 3.507, 2.946], [1.567, 3.826, 1.19], [10.72, 9.135, 3.046], [2.082, 9.547, 6.872], [1.719, 1.278, 0.561], [1.549, 6.057, 10.222], [6.737, 7.442, 7.73], [2.572, 8.74, 9.864], [9.227, 1.996, 5.323], [8.02, 10.932, 7.635], [3.893, 1.459, 9.735], [9.02, 8.578, 8.11], [9.249, 6.454, 3.389], [6.649, 5.487, 4.27], [10.704, 8.351, 5.673], [1.423, 0.983, 5.017], [5.767, 5.439, 9.79], [4.076, 10.229, 0.445], [9.152, 0.89, 2.962], [9.357, 2.78, 7.799], [2.285, 9.151, 2.072], [8.286, 6.973, 5.674], [6.231, 6.062, 1.428], [3.597, 10.629, 3.699], [3.68, 6.826, 8.299], [5.587, 10.211, 5.918], [6.567, 2.127, 0.89], [10.722, 10.406, 7.854], [8.587, 4.451, 5.921], [5.71, 5.097, 6.883], [2.072, 1.9, 7.497], [4.692, 9.818, 8.854], [2.919, 6.034, 5.697], [9.923, 5.356, 0.412], [8.348, 9.152, 4.13], [0.673, 7.433, 8.154], [8.674, 3.664, 3.34], [1.042, 3.203, 9.651], [8.435, 9.696, 1.469], [0.503, 5.269, 4.798], [10.673, 8.296, 0.345], [3.934, 5.367, 0.59], [5.232, 7.32, 5.419], [4.096, 1.884, 1.634], [0.056, 2.678, 3.316], [3.107, 8.182, 4.237], [4.323, 1.505, 5.704], [7.922, 7.852, 10.291], [6.89, 2.45, 6.633], [1.313, 4.509, 7.15], [1.133, 6.598, 1.655], [10.238, 2.441, 0.361], [4.092, 5.835, 3.389], [5.996, 1.007, 3.397], [5.098, 8.66, 2.592], [8.873, 5.968, 8.609], [9.179, 10.46, 10.023], [2.648, 3.494, 5.075], [4.942, 7.81, 10.785]], "Si": [[4.145, 9.129, 10.231], [0.861, 2.642, 0.199], [8.039, 7.332, 8.735], [1.809, 4.827, 5.602], [8.408, 2.932, 6.498], [5.25, 6.261, 0.127], [3.888, 6.804, 4.643], [9.183, 10.194, 8.425], [3.659, 9.168, 2.94], [5.639, 2.057, 2.221], [9.528, 2.313, 3.718]]}}, "run_times": ["melt and quench on the learned potential PET-MAD-S 1.6 (with VASP's single points, to correct its pressure), 6 runs (96 to 104 atoms): 3,024 to 3,681 s each on 4 vCPUs (Intel Xeon).", "r²SCAN+rVV10 relaxation in VASP, 6 runs (96 to 104 atoms): 297 to 1,062 s each on 16 vCPUs (AMD EPYC, Intel Xeon).", "r²SCAN response to a field in VASP, 4 runs (96 to 104 atoms): 676 to 2,021 s each on 16 vCPUs (AMD EPYC, Intel Xeon).", "r²SCAN+rVV10 force constants in VASP, 4 runs (96 to 104 atoms): 304 to 639 s each on 16 vCPUs (AMD EPYC, Intel Xeon).", "r²SCAN+rVV10 elastic constants in VASP, 6 runs (96 to 104 atoms): 616 to 1,332 s each on 16 vCPUs (AMD EPYC, Intel Xeon).", "HSE06 levels in VASP, 4 runs (96 to 104 atoms): 137 to 198 s each on 16 vCPUs (AMD EPYC, Intel Xeon).", "r²SCAN optical spectrum in VASP, 4 runs (96 to 104 atoms): 603 to 1,067 s each on 16 vCPUs (AMD EPYC)."]}